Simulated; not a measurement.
{"material": "amorphous SiO₂/largely crystalline HfO₂ with an oxide layer of 75% Li and 25% Ga", "family": "dipole layers between amorphous silica and largely crystalline hafnia", "design": {"dopant": "Li", "codopant": "Ga", "share": 25}, "added_cations_1e14_per_cm2": {"Ga": 1.81, "Li": 5.44}, "method": "Learned potentials made this structure. NEP89 quenched the two films, and PET-MAD relaxed them, and then, with every mass set to 25 u, melted the middle of the stack at 5000 K, held it at 3200 K for 4.5 ps, cooled it to 1400 K in 9 ps and then to 100 K, and relaxed it. r²SCAN at 500 eV (PAW, Γ point, dipole correction) then relaxed it for up to 12 steps, towards 0.12 eV/Å. Atoms tagged 0 stayed where the potentials put them, and those tagged 2 moved as one body. The undoped stacks' and crystalline oxides' values were calculated beforehand in the DFT code, with the same PAW files. A threshold shift is the vacuum step of a blank, which is the same stack with a layer of HfO₂, less this stack's.", "check_against_measurements": "This method missed its check: for six elements, differences between mean shifts were 0.32 V off, where 0.25 was allowed and predicting no change gives 0.44. That supports a large change's direction, and not its size. The other quantities are unchecked. No measured shift was compared for Ga. No measured shift was compared for Li.", "limits": "There is no silicon channel, gate metal or fixed charge, and the layer was put at the interface by hand. The potentials have no explicit long-range electrostatics. PET-MAD's energies favour large dipoles more than r²SCAN's do, so it probably exaggerates differences between layers. The slab's free faces can set its gap. The melt's height is fixed by an assumed volume for each oxide, which the added thickness mostly repeats.", "note": "This is one small glass. Its step scatters from glass to glass by 0.6 to 1.2 V, depending on the layer, so only the mean of many is a prediction. A state's shares are as the DFT code divides it among the atoms, and another division would give other shares.", "zero_of_the_shifts": "The blank only adds HfO₂ to HfO₂, which should shift nothing, yet its vacuum step lies 0.26 ± 0.05 V from that of the stack with no layer, for an unknown cause. So the zero of these shifts is unsure by about that much, and those from the blank were mostly more negative than the measured ones.", "threshold_shift_of_all_cells_V": {"mean": -0.715, "standard_error": 0.075, "cells": 126, "mean_from_the_stack_with_no_layer": -0.449}, "r2SCAN": {"vacuum_step_hafnia_less_silica_eV": -0.446, "slab_gap_eV": 3.794, "highest_filled_state_shares": {"O": 0.93, "Si": 0.0, "Hf": 0.06, "Li": 0.0, "Ga": 0.0}, "lowest_empty_state_shares": {"O": 0.57, "Si": 0.07, "Hf": 0.2, "Li": 0.08, "Ga": 0.08}, "threshold_shift_V": -0.783, "largest_force_left_eV_per_angstrom": 0.05, "dopants": {"Ga": {"effective_coordination_number": 3.95, "oxygen_bond_angstrom": 1.835, "share_of_its_oxygens_on_Si": 0.75, "share_of_its_oxygens_on_Hf": 0.38}, "Li": {"effective_coordination_number": 3.1, "oxygen_bond_angstrom": 1.933, "share_of_its_oxygens_on_Si": 0.44, "share_of_its_oxygens_on_Hf": 0.67}}, "Si_O_Si_bridges": 41, "oxygens_on_one_Si": 14, "O_O_bonds": 0}, "structure_from_the_learned_potentials": {"cell_angstrom": [10.5, 10.5, 28.0], "elements": "O Si O O Si Si O O O O O Si O Si O Si O O Si O O O O Si Si O Si O Si O Si O O O Si Si O O Si O O O Si O Si O Si Si Si O O O Si Si O O O Si O O O O O O O Si O O O O O O O O O Hf Hf O O O O O O O O Hf O O O O O O O Hf O O O O O O Hf Hf O O O O Hf O Hf Hf O O O Hf Hf O O O O Hf O O O Hf O Hf O O O Hf Hf Hf O Hf O Hf O Hf Hf Hf Hf O O Hf Li Ga Li Li O O Li Ga O O O O Li Li", "tags": "10000011001001100010110110111100101010111001000100110000111000100000101021221112222212211222121221111221111112211112122111212222222222111122111111111111111111", "positions_angstrom": [[8.256, 9.395, 9.766], [5.124, 1.172, 6.358], [5.323, 3.706, 8.696], [8.865, 1.651, 6.061], [7.66, 2.62, 6.58], [10.136, 1.412, 7.032], [6.723, 10.476, 14.263], [6.292, 2.078, 10.432], [8.237, 4.099, 6.328], [4.528, 6.225, 8.702], [10.205, 9.123, 11.853], [8.641, 9.618, 8.188], [7.549, 8.554, 5.337], [3.71, 3.552, 13.624], [3.223, 2.934, 12.166], [0.167, 6.698, 8.722], [8.772, 8.165, 7.486], [3.753, 8.69, 9.164], [3.012, 10.154, 9.558], [9.89, 0.076, 7.91], [1.355, 2.705, 10.237], [8.261, 1.541, 12.7], [0.75, 8.021, 7.926], [9.793, 7.591, 11.641], [0.637, 10.31, 11.261], [2.434, 0.303, 8.222], [7.203, 8.612, 10.748], [8.132, 7.514, 11.591], [2.926, 2.635, 10.62], [3.338, 4.077, 9.989], [5.025, 7.752, 8.747], [9.002, 6.321, 5.518], [9.351, 10.324, 14.504], [10.246, 2.674, 8.06], [0.227, 10.224, 15.362], [6.013, 2.256, 8.893], [1.813, 9.557, 10.449], [3.163, 4.462, 7.299], [10.394, 2.309, 9.735], [10.366, 3.041, 13.274], [6.35, 9.506, 11.785], [3.552, 1.296, 5.978], [1.809, 5.321, 6.997], [1.34, 0.6, 12.437], [9.44, 5.14, 6.546], [1.423, 5.681, 8.55], [2.34, 0.419, 6.612], [9.055, 2.972, 12.357], [8.935, 7.883, 5.878], [7.305, 10.165, 7.464], [10.258, 0.772, 10.281], [1.127, 1.061, 15.186], [4.047, 4.688, 8.691], [1.264, 8.144, 6.377], [5.156, 1.198, 7.996], [0.493, 4.634, 6.276], [6.207, 7.756, 9.833], [8.1, 0.806, 14.204], [9.292, 3.081, 10.696], [9.471, 5.82, 8.024], [0.996, 1.225, 6.207], [10.416, 8.448, 5.474], [10.038, 6.685, 12.95], [2.024, 6.709, 6.13], [6.22, 2.295, 5.868], [6.49, 9.203, 6.416], [7.465, 2.416, 8.184], [5.609, 8.139, 7.271], [10.354, 7.005, 10.256], [2.268, 9.375, 6.09], [3.503, 1.095, 10.302], [5.518, 10.246, 5.681], [4.397, 5.087, 22.613], [2.424, 3.088, 14.46], [6.881, 10.335, 20.846], [8.356, 3.336, 22.232], [9.543, 6.92, 18.53], [3.016, 10.489, 17.032], [1.013, 8.864, 14.982], [1.632, 3.332, 20.847], [4.399, 8.584, 22.61], [6.878, 3.337, 20.85], [9.604, 3.344, 20.645], [4.4, 1.586, 22.61], [8.846, 6.614, 15.228], [5.766, 5.087, 21.14], [4.357, 10.338, 20.653], [3.077, 5.136, 18.744], [4.406, 8.472, 14.574], [1.632, 6.832, 20.849], [1.957, 1.58, 22.66], [9.651, 1.588, 22.599], [6.67, 5.038, 14.878], [0.518, 5.083, 21.132], [0.183, 8.617, 19.117], [7.211, 8.587, 22.661], [1.956, 5.08, 22.662], [0.242, 3.312, 16.984], [5.084, 8.641, 18.798], [5.499, 1.542, 18.946], [1.644, 1.582, 17.382], [0.521, 8.582, 21.13], [4.353, 6.838, 20.654], [8.47, 5.091, 18.169], [0.39, 6.839, 17.07], [3.323, 6.5, 16.599], [4.224, 0.081, 18.623], [0.369, 1.536, 18.999], [4.841, 6.53, 15.135], [0.522, 1.582, 21.129], [7.212, 1.585, 22.66], [5.566, 5.094, 19.046], [8.416, 1.578, 18.342], [9.356, 10.287, 18.586], [4.234, 3.346, 18.539], [1.957, 8.584, 22.66], [0.005, 10.404, 16.952], [6.88, 6.835, 20.85], [1.634, 10.333, 20.844], [1.635, 5.051, 17.278], [6.385, 7.261, 13.673], [7.997, 2.044, 15.233], [9.65, 5.088, 22.606], [9.41, 3.32, 18.512], [9.652, 8.584, 22.601], [8.357, 6.834, 22.234], [4.352, 3.341, 20.655], [9.604, 6.837, 20.645], [7.21, 5.085, 22.663], [3.102, 3.332, 22.239], [8.358, 10.334, 22.23], [5.769, 1.585, 21.139], [9.607, 10.336, 20.645], [3.104, 10.332, 22.236], [8.312, 8.563, 18.157], [0.263, 6.953, 15.048], [2.975, 1.65, 18.956], [7.927, 6.05, 13.623], [3.104, 6.832, 22.239], [5.77, 8.586, 21.138], [6.355, 3.166, 15.294], [0.386, 5.074, 18.998], [5.556, 3.471, 16.99], [4.427, 6.639, 18.403], [7.352, 3.654, 10.583], [1.366, 1.954, 13.566], [6.626, 8.301, 17.574], [6.472, 0.974, 11.808], [1.202, 5.305, 15.227], [5.041, 2.658, 13.953], [0.36, 3.688, 15.084], [5.861, 9.029, 13.572], [2.762, 3.275, 17.089], [5.837, 6.754, 16.9], [4.06, 5.108, 13.893], [8.07, 4.246, 12.567], [6.743, 5.147, 17.572], [2.96, 9.244, 15.571]]}, "structure_after_r2SCAN": {"cell_angstrom": [10.5, 10.5, 28.0], "elements": "O Si O O Si Si O O O O O Si O Si O Si O O Si O O O O Si Si O Si O Si O Si O O O Si Si O O Si O O O Si O Si O Si Si Si O O O Si Si O O O Si O O O O O O O Si O O O O O O O O O Hf Hf O O O O O O O O Hf O O O O O O O Hf O O O O O O Hf Hf O O O O Hf O Hf Hf O O O Hf Hf O O O O Hf O O O Hf O Hf O O O Hf Hf Hf O Hf O Hf O Hf Hf Hf Hf O O Hf Li Ga Li Li O O Li Ga O O O O Li Li", "tags": "10000011001001100010110110111100101010111001000100110000111000100000101021221112222212211222121221111221111112211112122111212222222222111122111111111111111111", "positions_angstrom": [[8.259, 9.403, 9.76], [5.124, 1.172, 6.358], [5.323, 3.706, 8.696], [8.865, 1.651, 6.061], [7.66, 2.62, 6.58], [10.136, 1.412, 7.032], [6.72, 10.601, 14.204], [6.28, 2.081, 10.434], [8.237, 4.099, 6.328], [4.528, 6.225, 8.702], [10.186, 9.151, 11.839], [8.641, 9.618, 8.188], [7.549, 8.554, 5.337], [3.658, 3.659, 13.629], [3.204, 2.957, 12.178], [0.167, 6.698, 8.722], [8.772, 8.165, 7.486], [3.753, 8.69, 9.164], [3.003, 10.154, 9.563], [9.89, 0.076, 7.91], [1.363, 2.706, 10.211], [8.301, 1.604, 12.67], [0.75, 8.021, 7.926], [9.79, 7.611, 11.639], [0.623, 10.337, 11.257], [2.434, 0.303, 8.222], [7.207, 8.623, 10.743], [8.131, 7.52, 11.568], [2.922, 2.637, 10.632], [3.345, 4.076, 9.989], [5.025, 7.752, 8.747], [9.002, 6.321, 5.518], [9.348, 10.429, 14.522], [10.246, 2.674, 8.06], [0.24, 10.331, 15.365], [6.013, 2.256, 8.893], [1.788, 9.568, 10.436], [3.163, 4.462, 7.299], [10.388, 2.332, 9.736], [10.396, 3.122, 13.225], [6.368, 9.538, 11.765], [3.552, 1.296, 5.978], [1.809, 5.321, 6.997], [1.345, 0.644, 12.41], [9.44, 5.14, 6.546], [1.423, 5.681, 8.55], [2.34, 0.419, 6.612], [9.075, 3.045, 12.333], [8.935, 7.883, 5.878], [7.305, 10.165, 7.464], [10.234, 0.799, 10.282], [1.166, 1.14, 15.152], [4.047, 4.688, 8.691], [1.264, 8.144, 6.377], [5.156, 1.198, 7.996], [0.493, 4.634, 6.276], [6.204, 7.77, 9.829], [8.108, 0.915, 14.19], [9.298, 3.137, 10.67], [9.471, 5.82, 8.024], [0.996, 1.225, 6.207], [10.416, 8.448, 5.474], [10.047, 6.734, 12.956], [2.024, 6.709, 6.13], [6.22, 2.295, 5.868], [6.49, 9.203, 6.416], [7.465, 2.416, 8.184], [5.609, 8.139, 7.271], [10.35, 7.016, 10.252], [2.268, 9.375, 6.09], [3.497, 1.093, 10.308], [5.518, 10.246, 5.681], [4.422, 5.224, 22.612], [2.34, 3.234, 14.43], [6.906, 10.473, 20.844], [8.381, 3.473, 22.231], [9.565, 7.051, 18.539], [3.065, 10.631, 17.017], [1.0, 8.959, 14.986], [1.656, 3.47, 20.845], [4.424, 8.722, 22.608], [6.903, 3.474, 20.849], [9.628, 3.482, 20.644], [4.424, 1.723, 22.609], [8.854, 6.591, 15.238], [5.791, 5.224, 21.139], [4.381, 10.475, 20.652], [3.11, 5.284, 18.731], [4.407, 8.561, 14.549], [1.656, 6.97, 20.848], [1.982, 1.718, 22.659], [9.676, 1.725, 22.597], [6.604, 5.113, 14.82], [0.543, 5.22, 21.13], [0.215, 8.741, 19.107], [7.236, 8.724, 22.66], [1.981, 5.218, 22.66], [0.289, 3.446, 16.968], [5.142, 8.777, 18.789], [5.532, 1.679, 18.938], [1.687, 1.712, 17.381], [0.546, 8.719, 21.128], [4.378, 6.975, 20.653], [8.506, 5.213, 18.183], [0.392, 6.952, 17.061], [3.359, 6.641, 16.59], [4.269, 0.218, 18.618], [0.403, 1.67, 18.992], [4.837, 6.63, 15.127], [0.546, 1.719, 21.128], [7.237, 1.722, 22.659], [5.598, 5.229, 19.037], [8.455, 1.711, 18.319], [9.386, 10.421, 18.589], [4.263, 3.486, 18.54], [1.982, 8.721, 22.659], [0.034, 10.534, 16.949], [6.905, 6.973, 20.849], [1.659, 10.47, 20.842], [1.663, 5.186, 17.288], [6.448, 7.381, 13.716], [7.997, 2.17, 15.192], [9.675, 5.225, 22.605], [9.454, 3.444, 18.508], [9.676, 8.721, 22.6], [8.382, 6.971, 22.232], [4.376, 3.478, 20.654], [9.629, 6.974, 20.643], [7.234, 5.223, 22.662], [3.127, 3.469, 22.238], [8.382, 10.471, 22.229], [5.793, 1.722, 21.137], [9.632, 10.474, 20.643], [3.128, 10.469, 22.235], [8.349, 8.697, 18.141], [0.256, 7.042, 15.058], [3.006, 1.782, 18.949], [7.927, 6.103, 13.634], [3.128, 6.969, 22.238], [5.794, 8.723, 21.137], [6.329, 3.251, 15.286], [0.422, 5.212, 18.999], [5.59, 3.604, 16.99], [4.476, 6.777, 18.393], [7.254, 3.71, 10.7], [1.371, 2.011, 13.53], [6.658, 8.426, 17.543], [6.57, 0.967, 11.795], [1.28, 5.464, 15.22], [4.952, 2.742, 14.023], [0.541, 3.81, 15.041], [5.872, 9.117, 13.572], [2.804, 3.41, 17.081], [5.873, 6.865, 16.867], [4.03, 5.217, 13.845], [8.06, 4.297, 12.535], [6.78, 5.265, 17.563], [2.967, 9.356, 15.575]]}, "run_times": ["melt and quench of 2 cells with the learned potential PET-MAD, 64 runs (158 atoms): 2,067 to 6,569 s each on 4 vCPUs (AMD EPYC, Intel Xeon).", "r²SCAN relaxation, 126 runs (158 atoms): 96 to 869 s each on 16 vCPUs (AMD EPYC, Intel Xeon).", "HSE06 single point, 4 runs (158 atoms): 362 to 880 s each on 16 vCPUs (AMD EPYC, Intel Xeon)."]}